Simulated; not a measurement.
{"formula": "RbNbCl6", "space_group": "R-3", "property": "relaxed structure and formation energy", "method": {"name": "r²SCAN+rVV10", "program": "dft"}, "notes": ["A learned potential took the relaxation's first steps, and DFT finished it. No distortion of lower symmetry was looked for, except any that an order of spins or orbitals brings, so the crystal may be unstable against one.", "The hull is built from a list of measured and predicted phases of these elements, in the same method. Most of those were relaxed by a learned potential and then loosely by DFT, which in a few left the potential's cell as it was.", "In our tests the cohesive energies of 22 transition metals missed by 0.4 eV per atom on average, and a compound carries its elements' errors in proportion.", "The formation energy is relative to bcc Rb, bcc Nb and Cl₂ molecules.", "The gap of a halide in r²SCAN+rVV10 is typically 25 to 35% too narrow, by our tests."], "values": {"formation_energy_eV_per_atom": -1.819, "energy_above_hull_meV_per_atom": 7, "cohesive_energy_eV_per_atom": 3.75, "band_gap_eV": 2.5, "gap_is_direct": false, "least_direct_gap_eV": 2.55, "density_g_per_cm3": 3.03, "volume_Å3_per_atom": 26.77, "magnetic_order": "none", "dimensions_of_bonding": 3, "is_polar": false, "nearest_neighbours_Å": {"Nb–Cl": 2.36, "Rb–Cl": 3.48}, "neighbours": {"Rb": "12 Cl (6 at 3.48 and 6 at 3.57 Å) [RbCl₁₂ cuboctahedron]", "Nb": "6 Cl at 2.36 Å [NbCl₆ octahedron]", "Cl": "1 Nb at 2.36 Å and 2 Rb at 3.48 and 3.57 Å"}, "lowest_mixture_of_other_formulas": [{"formula": "RbNb2Cl11", "space_group": "P-1", "share_of_atoms": 0.875, "formation_energy_eV_per_atom": -1.713, "structure_is_by_analogy": true}, {"formula": "RbCl", "space_group": "Pm-3m", "share_of_atoms": 0.125, "formation_energy_eV_per_atom": -2.282, "structure_is_from": "the Materials Project"}], "energy_above_that_mixture_meV_per_atom": -34}, "structure": {"cell": {"a": 9.31, "c": 8.558}, "sites": [["Rb", "3a", 0, 0, 0], ["Nb", "3b", 0, 0, 0.5], ["Cl", "18f", 0.0567, 0.2289, 0.6608]], "relaxed_in": "r²SCAN+rVV10", "before_relaxation": {"source": "a calculated one from the Open Quantum Materials Database", "space_group": "R-3", "cell": {"a": 9.457, "c": 8.725}, "sites": [["Rb", "3a", 0, 0, 0], ["Nb", "3b", 0, 0, 0.5], ["Cl", "18f", 0.0517, 0.2257, 0.6585]]}}, "notes_on_the_results": {"notes": ["The crystal lies 7 meV per atom above another structure of this formula, one from the Materials Project in space group C2/c. That structure has a formation energy of −1.826 eV per atom and 26.6 Å³ per atom, and is listed with 16 atoms in its primitive cell. On its own mesh of k-points, that structure's gap is 2.5 eV in r²SCAN+rVV10.", "The RbCl in the mixture lies 5 meV per atom below its usual form, which is in space group Fm-3m (COD 9009736).", "No moments survive from a start with parallel spins.", "The band gap is indirect, from a point near k = (0.3, 0.11, 0.66) to the zone-boundary point k = (0.5, 0.5, 0). The least direct gap lies at the zone-boundary point k = (0.5, 0.5, 0). Here k is in the reciprocal axes of the conventional cell."], "on_the_method": {"known_error": "On compounds with a large volume per atom in our tests, it missed measured formation enthalpies by 0.06 eV per atom and volumes by 1.7% on average. Its competing phases and elements may have used any of our builds. Put on one zero, their energies agreed within 0.13 meV per atom in nine of ten, but about one magnetic run in fifty ended in another state."}}, "run_times": {"relaxation_and_ground_state": ["The learned potential PET-MAD, first guess at the structure, which DFT may not use (8 atoms): 14 s on 4 vCPUs (Intel Xeon).", "r²SCAN+rVV10 single point, 2 runs (8 atoms): 15 s (54 k-points, spin-polarised) and 21 s (176 k-points) on 4 vCPUs (Intel Xeon).", "r²SCAN+rVV10 relaxation (8 atoms, 54 k-points, 7 steps): 19 s on 4 vCPUs (Intel Xeon).", "r²SCAN+rVV10 single point with band energies, 4 runs (8 atoms, 54 k-points): from 8 s (bands at 15 k-points) to 11 s (bands at 71 k-points) on 4 vCPUs (Intel Xeon), summing to 36 s.", "Together these used 7.0 vCPU-minutes."]}}